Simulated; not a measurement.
{"material": "amorphous Ge₃₈Sb₂₅Se₃₇", "family": "selector and phase-change alloys", "design": {"base": "Ge", "second": "Se", "second_percent": 37, "third": "Sb", "third_percent": 25, "fourth": null, "fourth_percent": 0}, "nominal_atomic_percent": {"Ge": 38.0, "Sb": 25.0, "Se": 37.0}, "method": "One cell of this glass, which learned potentials quenched from the melt and DFT then relaxed. One cell's values scatter about the glass's. The melts were cooled under a load, which was chosen to bring six trial glasses near their measured densities. So fast a quench leaves more disorder than a real glass has, and the composition may really crystallise or unmix. VASP then calculated the cells in r²SCAN+rVV10 at one k-point, without spin. A learned potential proposes how the ions follow a strain or a field, and directions in which it slides are pinned. That can leave one cell's modulus a fifth too high. The moduli are Voigt's averages, an upper bound. Neighbours are counted within 0.4 Å of the sum of their covalent radii but not across four-membered rings, and their means are over the atoms. The mean bond length averages each kind of bond's median. The formation energy is from the elements' crystals and molecules, with no correction. The electrons' responses are plain r²SCAN's. The spectrum is of independent electrons on a finer mesh, with the empty bands raised by HSE06's shift. Tauc's line is fitted where α is 100,000 to 400,000 per cm. The index is at 1550 nm, from that spectrum alone. The index leaves out the defects' absorption, below the Tauc gap or under 0.25 eV in r²SCAN. A nearly gapless cell's index can be a fifth from the others'.", "check_against_measurements": {"summary": "Against measurements on chalcogenide films and glasses, this method's mean error, and its root-mean-square error in a change, were: density 3% low and 4% (32 cases, and 1 with no value); Young's modulus 14% low and 20% (32 cases); index 7% high and 11% (18 cases); dielectric constant κ 4% high and 24% (8 cases, and 2 with no value); Tauc gap 22% low and 29% (27 cases). Over amorphous materials of all sorts, they were 1% high and 2% for 50 bond lengths, and 1% high and 13% for 53 coordination numbers. Between like materials the Tauc gap did no better than predicting no change. There were too few cases to judge dielectric constant κ. No formation energy or thermal conductivity was compared.", "properties": {"density": {"bar": "met", "least_change_taken_as_resolved": "10%"}, "Young's modulus": {"bar": "missed, with an error in a change of 20%, against a bar of 13% and 44% for predicting no change", "least_change_taken_as_resolved": "22%"}, "refractive index": {"bar": "missed, with an error in a change of 11%, against a bar of 3.5% and 22% for predicting no change", "least_change_taken_as_resolved": "13%"}, "mean bond length": {"bar": "missed, with an error in a change of 2.7% among films, against a bar of 2% and 22% for predicting no change", "least_change_taken_as_resolved": "4%"}, "mean coordination number": {"bar": "missed, with an error in a change of 13% (15% among films), against a bar of 10% and 69% for predicting no change", "least_change_taken_as_resolved": "17%"}}, "failed": {"Tauc gap, between like materials": "an error in a change of 29%, against a bar of 9% and 24% for predicting no change"}}, "atoms_in_the_cell": {"Ge": 39, "Sb": 26, "Se": 38}, "density_g_per_cm3": 5.252, "youngs_modulus_gpa": 37.229, "mean_coordination": 3.068, "mean_bond_length_angstrom": 2.583, "formation_energy_ev_per_atom": -0.048, "bulk_modulus_gpa": 26.544, "shear_modulus_gpa": 14.7, "failures": [], "structure_from_the_learned_potential": {"cubic_cell_side_angstrom": 14.142, "positions_angstrom": {"Ge": [[7.202, 8.588, 9.43], [1.798, 5.951, 4.441], [7.264, 5.099, 12.503], [13.252, 8.813, 12.835], [13.047, 6.393, 1.992], [9.017, 12.469, 1.368], [12.056, 0.517, 12.922], [6.426, 8.358, 5.867], [7.737, 10.976, 2.931], [10.097, 3.435, 8.512], [7.743, 3.087, 9.446], [8.845, 6.504, 6.945], [12.758, 2.61, 11.825], [8.507, 11.038, 5.359], [1.204, 5.055, 13.663], [4.862, 4.734, 12.277], [6.91, 1.165, 12.76], [0.672, 3.602, 4.489], [11.153, 13.242, 2.359], [12.44, 3.009, 3.595], [10.219, 7.663, 8.83], [9.999, 13.764, 9.628], [5.995, 1.004, 3.828], [4.095, 6.503, 3.462], [4.487, 10.69, 11.006], [10.437, 10.804, 6.986], [0.736, 5.65, 7.954], [10.695, 13.689, 4.708], [13.328, 6.466, 13.702], [0.829, 2.687, 12.989], [12.734, 11.389, 2.135], [1.596, 13.089, 6.755], [7.496, 0.29, 0.951], [0.747, 9.834, 11.248], [2.802, 3.217, 9.88], [12.302, 10.852, 13.939], [4.707, 0.748, 7.763], [13.508, 12.685, 12.837], [5.795, 0.02, 10.696]], "Sb": [[11.496, 9.579, 3.574], [1.672, 13.109, 0.008], [12.557, 5.875, 6.673], [9.735, 7.717, 12.905], [4.63, 3.903, 5.564], [2.884, 1.317, 11.804], [10.988, 5.183, 3.131], [5.574, 9.91, 0.508], [13.505, 11.876, 10.288], [2.891, 9.531, 7.786], [12.012, 1.399, 1.342], [1.21, 11.761, 2.543], [11.279, 5.233, 12.614], [1.414, 13.686, 9.497], [1.133, 9.119, 1.363], [6.348, 5.045, 3.534], [0.725, 1.367, 1.205], [9.998, 3.904, 0.741], [5.077, 11.561, 2.841], [9.681, 11.1, 13.306], [2.079, 1.347, 3.925], [9.643, 13.804, 12.273], [3.084, 6.682, 12.721], [11.65, 1.158, 8.03], [3.688, 7.81, 1.171], [0.007, 8.041, 3.808]], "Se": [[4.711, 2.616, 13.429], [8.235, 6.546, 10.825], [13.982, 3.538, 6.84], [2.705, 2.275, 7.721], [8.463, 13.429, 5.52], [4.959, 8.463, 10.414], [1.041, 4.849, 10.201], [4.814, 4.471, 9.921], [4.607, 3.055, 3.013], [8.035, 1.843, 2.658], [1.349, 8.337, 9.518], [5.191, 13.788, 1.427], [3.793, 13.53, 5.879], [10.884, 1.89, 5.094], [1.064, 4.816, 1.917], [11.828, 8.879, 7.334], [8.342, 7.495, 4.75], [4.452, 8.614, 4.592], [13.593, 1.549, 9.754], [10.909, 8.133, 1.531], [1.054, 10.766, 6.408], [2.637, 6.406, 6.829], [6.323, 2.176, 6.429], [6.428, 6.774, 7.708], [0.168, 0.098, 5.181], [11.545, 5.418, 9.094], [9.575, 11.445, 9.125], [6.616, 10.526, 6.777], [6.366, 11.939, 11.72], [9.296, 4.236, 6.347], [8.397, 2.987, 11.985], [3.626, 11.785, 9.073], [12.087, 12.266, 6.094], [7.792, 0.577, 9.105], [2.704, 10.436, 12.598], [11.46, 8.757, 11.188], [7.563, 8.862, 1.791], [7.92, 5.684, 0.519]]}}, "structure_relaxed_by_dft": {"cubic_cell_side_angstrom": 14.171, "positions_angstrom": {"Ge": [[7.252, 8.403, 9.635], [1.765, 6.054, 4.672], [7.202, 4.999, 12.465], [13.283, 8.86, 12.921], [13.233, 6.234, 2.139], [9.118, 12.457, 1.5], [12.079, 0.634, 12.904], [6.32, 8.471, 5.925], [7.702, 11.022, 2.948], [10.156, 3.469, 8.487], [7.786, 2.995, 9.43], [8.695, 6.53, 7.013], [12.811, 2.658, 11.622], [8.494, 11.014, 5.323], [1.127, 5.028, 13.769], [4.81, 4.651, 12.193], [7.6, 0.767, 12.713], [0.48, 3.766, 4.694], [11.25, 13.311, 2.394], [12.382, 3.019, 3.695], [10.253, 7.724, 8.783], [10.038, 13.702, 9.28], [5.93, 1.067, 3.839], [4.086, 6.579, 3.537], [4.587, 10.663, 11.084], [10.421, 10.734, 6.913], [0.449, 6.412, 8.377], [10.703, 13.701, 4.742], [13.307, 6.531, 13.863], [0.71, 2.732, 13.029], [12.79, 11.412, 2.146], [1.666, 13.06, 6.767], [7.612, 0.242, 1.008], [0.82, 9.873, 11.355], [2.757, 3.163, 9.87], [12.41, 10.982, 13.936], [4.639, 0.766, 7.753], [13.555, 12.831, 12.794], [5.898, 0.042, 10.97]], "Sb": [[11.151, 9.672, 3.237], [1.666, 13.165, 0.056], [12.435, 5.614, 6.367], [9.655, 7.761, 12.913], [4.76, 4.082, 5.672], [2.806, 1.403, 11.967], [10.971, 5.246, 3.154], [5.524, 9.875, 0.528], [13.66, 11.893, 10.272], [3.047, 9.496, 7.648], [11.931, 1.505, 1.285], [1.343, 11.703, 2.575], [11.279, 5.343, 12.687], [1.625, 13.597, 9.49], [1.209, 9.044, 1.44], [6.445, 5.167, 3.59], [0.622, 1.385, 1.262], [9.989, 4.003, 0.734], [4.998, 11.653, 2.76], [9.771, 11.116, 13.419], [1.923, 1.53, 3.967], [9.878, 13.636, 12.019], [2.922, 6.526, 12.58], [12.022, 1.527, 7.708], [3.722, 7.678, 1.103], [14.168, 8.061, 3.899]], "Se": [[4.552, 2.676, 13.492], [8.226, 6.243, 10.637], [13.884, 3.563, 7.082], [2.65, 2.314, 7.639], [8.458, 13.419, 5.492], [5.229, 8.391, 11.017], [1.315, 4.99, 10.417], [4.93, 4.158, 9.868], [4.557, 3.228, 3.128], [7.996, 1.907, 2.665], [1.714, 8.411, 9.692], [5.247, 13.903, 1.338], [3.794, 13.553, 5.811], [10.727, 1.891, 5.239], [1.091, 4.767, 1.991], [11.689, 8.716, 6.99], [8.194, 7.517, 4.792], [4.436, 8.791, 4.552], [13.887, 1.426, 9.755], [10.938, 8.064, 1.19], [1.126, 10.715, 6.398], [2.462, 6.55, 6.981], [6.311, 2.153, 6.389], [6.22, 6.868, 7.727], [0.16, 0.073, 5.267], [11.545, 5.496, 8.933], [9.613, 11.29, 9.075], [6.629, 10.624, 6.816], [6.451, 11.927, 11.794], [9.031, 4.254, 6.424], [8.504, 2.943, 11.951], [3.865, 11.698, 9.066], [12.082, 12.221, 6.065], [7.685, 0.446, 9.132], [2.78, 10.529, 12.673], [11.532, 8.742, 11.224], [7.569, 8.916, 1.805], [7.783, 5.776, 0.411]]}}, "run_times": ["melt and quench on a learned NEP in LAMMPS, and an anneal on PET-MAD-S 1.6, 6 runs (97 to 103 atoms): 874 to 1,214 s each on 4 vCPUs (AMD EPYC).", "r²SCAN+rVV10 relaxation in VASP, 6 runs (97 to 103 atoms): 571 to 1,539 s each on 16 vCPUs (AMD EPYC, Intel Xeon).", "r²SCAN response to a field in VASP (97 atoms): 1,852 s on 16 vCPUs (AMD EPYC).", "r²SCAN+rVV10 force constants in VASP (97 atoms): 442 s on 16 vCPUs (AMD EPYC).", "r²SCAN+rVV10 elastic constants in VASP, 6 runs (97 to 103 atoms): 637 to 1,328 s each on 16 vCPUs (AMD EPYC, Intel Xeon).", "HSE06 levels in VASP, 4 runs (97 to 103 atoms): 144 to 189 s each on 16 vCPUs (AMD EPYC).", "r²SCAN optical spectrum in VASP, 4 runs (97 to 103 atoms): 322 to 440 s each on 16 vCPUs (AMD EPYC, Intel Xeon).", "r²SCAN response to a field in VASP, with no result, 3 runs: 80 to 9,839 s each on 16 vCPUs (AMD EPYC)."]}